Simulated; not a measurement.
{"formula": "UPdAs2", "space_group": "P4/nmm", "property": "relaxed structure and formation energy", "method": {"name": "r²SCAN", "program": "dft", "known_error": "On compounds of Pa to Cm in our tests, with or without rVV10, it missed over 50 measured formation enthalpies by 0.07 to 0.08 eV per atom and 147 volumes by 2.2% on average."}, "notes": ["A learned potential took the relaxation's first steps, and DFT finished it. No distortion of lower symmetry was looked for, except any that an order of spins or orbitals brings, so the crystal may be unstable against one.", "The values with spin–orbit coupling rest on a further run, with no atom moved and the spins started along c. All the others leave it out. With Pa to Cm we haven't tested the coupling's effect on the formation energy against measurement, and it can differ much between functionals and between programs.", "The hull is built from a list of measured and predicted phases of these elements, in the same method. Most of those were relaxed by a learned potential and then loosely by DFT, which in a few left the potential's cell as it was.", "In our tests the cohesive energies of 22 transition metals missed by 0.4 eV per atom on average, and a compound carries its elements' errors in proportion.", "In our tests the cohesive energies of Th to Cm missed by up to 1 eV per atom.", "The states at the Fermi level are averaged over about 0.1 eV.", "A label such as As1 counts that element's sites, in the structure's order.", "Our list of phases has no other structure of this formula, so none was compared.", "A partly filled 5f shell has several states in r²SCAN, and a calculation can end in one that is up to 0.1 eV per atom above the lowest, with another gap and another ranking of the magnetic orders. In our tests, r²SCAN's volumes for metals with moments on uranium ran from 4% too small to 7% too large.", "The moments on uranium are the spins alone, without the orbital moment, which opposes the spin and is usually as large or larger. The real moments on uranium, and their order, may be quite different, and in many such metals they vanish.", "Uranium has no stable isotope, so this crystal is radioactive.", "DFT can miss strong correlation in the 5f bands of uranium, so the real states at the Fermi level may be quite different.", "r²SCAN can give a metal moments that are too large, or that the real one lacks, and can choose the wrong order."], "caution": "Some of these results are doubtful; see the notes after them.", "structure": {"origin_choice": 2, "cell": {"a": 4.002, "c": 9.667}, "sites": [["U", "2c", 0.25, 0.25, 0.2634], ["Pd", "2a", 0.75, 0.25, 0], ["As", "2b", 0.75, 0.25, 0.5], ["As", "2c", 0.25, 0.25, 0.819]], "relaxed_in": "r²SCAN", "before_relaxation": {"source": "a calculated one from the Materials Project", "space_group": "P4/nmm", "origin_choice": 2, "cell": {"a": 3.979, "c": 9.749}, "sites": [["U", "2c", 0.25, 0.25, 0.2648], ["Pd", "2a", 0.75, 0.25, 0], ["As", "2b", 0.75, 0.25, 0.5], ["As", "2c", 0.25, 0.25, 0.8193]]}}, "values": {"formation_energy_eV_per_atom": -0.808, "energy_above_hull_meV_per_atom": 0, "cohesive_energy_eV_per_atom": 4.63, "band_gap_eV": 0.0, "states_at_fermi_level_per_eV_per_atom": 0.43, "unenhanced_sommerfeld_coefficient_mJ_per_K2_per_mol_of_atoms": 1.0, "density_g_per_cm3": 10.6, "volume_Å3_per_atom": 19.35, "magnetic_order": "ferromagnetic", "kind_of_order_is_decided_in_this_method": false, "net_moment_μB_per_formula_unit": 1.63, "formation_energy_with_spin_orbit_eV_per_atom": -0.817, "band_gap_with_spin_orbit_eV": 0.0, "states_at_fermi_level_with_spin_orbit_per_eV_per_atom": 0.52, "dimensions_of_bonding": 3, "is_polar": false, "nearest_neighbours_Å": {"Pd–As": 2.66, "As–As": 2.83, "U–As": 2.94}, "neighbours": {"U": "8 As (4 at 2.94 and 4 at 3.04 Å) and 4 Pd at 3.24 Å", "Pd": "4 As at 2.66 Å, 4 Pd at 2.83 Å and 4 U at 3.24 Å [PdAs₄ tetrahedron, angles 98 to 116°]", "As1": "4 As at 2.83 Å and 4 U at 3.04 Å", "As2": "4 Pd at 2.66 Å and 4 U at 2.94 Å"}, "lowest_mixture_of_other_formulas": [{"formula": "U3As4", "space_group": "I-43d", "share_of_atoms": 0.477, "formation_energy_eV_per_atom": -1.077, "structure_is_from": "the Materials Project"}, {"formula": "UPd4As2", "space_group": "P4_2/mnm", "share_of_atoms": 0.318, "formation_energy_eV_per_atom": -0.642, "structure_is_from": "Alexandria"}, {"formula": "PdAs2", "space_group": "Pa-3", "share_of_atoms": 0.204, "formation_energy_eV_per_atom": -0.345, "structure_is_from": "the Materials Project"}], "energy_above_that_mixture_meV_per_atom": -19}, "measured": ["The measured magnetic order is antiferromagnetic, in ferromagnetic layers stacked ++-- along c, at 8.7 K, by neutron diffraction (Murasik et al., Journal of Physics: Condensed Matter, 1990).", "The measured ordered moment of its U atoms is 1.69 μB, at 8.7 K, by neutron diffraction (Murasik et al., Journal of Physics: Condensed Matter, 1990). In U the orbital moment opposes the spin and is often the larger, so the measured moment can't be compared with a calculated spin, and any nearness of the two is chance.", "The measured Néel temperature is 235 K, by neutron diffraction (Murasik et al., Journal of Physics: Condensed Matter, 1990).", "The measured direction of the moments is along c, at 8.7 K, by neutron diffraction (Murasik et al., Journal of Physics: Condensed Matter, 1990).", "A real order can be non-collinear, or repeat over a longer distance than any of the few arrangements that are calculated.", "An ordered moment that is measured by neutrons includes the orbital part, and in an antiferromagnet is lowered by zero-point fluctuations of the spins, while a calculated one is the spin within a sphere."], "notes_on_the_results": {"notes": ["Through its 8 As, U shares faces with 4 U, edges with 4 U and 4 Pd, and corners with 4 U and 8 Pd. Through its 4 As, Pd shares edges with 4 U and 4 Pd, and corners with 8 U and 4 Pd (Pd–As–Pd 98°).", "The formation energy is relative to α-U, fcc Pd (ferromagnetic in r²SCAN, unlike the real metal; the moments lower that metal by about 10 meV per Pd atom) and black As (not its usual form).", "The relaxed crystal is itself among the listed phases, one from the Materials Project, and the Materials Project or the COD lists a sample in its space group.", "The magnetic order is undecided, since an order that lay near or below parallel spins in rougher runs has no final run on this structure.", "A distortion to a lower symmetry strains the crystal by up to 1.1%, which is averaged out in the structure that is given."]}, "run_times": {"relaxation_and_ground_state": ["r²SCAN single point, 9 runs: from 18 s (8 atoms, 294 k-points, light settings) to 3.2 min (8 atoms, 588 k-points, spin-polarised) on 4 vCPUs (AMD EPYC), summing to 12 min.", "r²SCAN single point, 8 runs (spin-polarised): from 59 s to 7.4 min (both of those: 16 atoms, 144 k-points, light settings) on 16 vCPUs (AMD EPYC), summing to 20 min.", "r²SCAN relaxation, 8 runs (spin-polarised): from 58 s (8 atoms, 256 k-points, 6 steps) to 15 min (16 atoms, 300 k-points, 4 steps) on 16 vCPUs (AMD EPYC), summing to 56 min.", "r²SCAN single point with band energies (8 atoms, 576 k-points, bands at 364 k-points, spin-polarised): 2.8 min on 16 vCPUs (AMD EPYC).", "r²SCAN single point with density of states (8 atoms, 128 k-points, 1,024-point k-mesh for the density of states, spin-polarised): 3.0 min on 16 vCPUs (AMD EPYC).", "r²SCAN+SOC single point with density of states (8 atoms, 128 k-points, 1,024-point k-mesh for the density of states): 4.7 min on 16 vCPUs (AMD EPYC).", "Together these used 24 vCPU-hours."]}}